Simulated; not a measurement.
{"series": "On fluorinated α-Al₂O₃(0001), with 15.3 F per nm², MCl₄ hands one Cl to one Al atom, and leaves with one of the surface's halogen atoms", "what_changes": "the central atom M", "about": "These values are gathered from the members' own records, and the series may have further members that aren't given here. A pair of members is compared in the methods that have both. The methods disagree on it if two put it in opposite orders, each by more than any stated margin, and it's otherwise too close to tell if one is within that margin. Signs are counted likewise. A percentage is null where the mean size is within the margin. Agreement between methods doesn't show that they're right.", "quantities": [{"quantity": "the adsorption energy, in eV", "methods_and_checks": ["A model of a step in thermal atomic layer etching. Materials and reagents are varied systematically, so this pair needn't be a known or workable etch. A star marks what is bound to the surface. Each gas is the one written molecule, though some would condense or form dimers, as those of Al and Ga do strongly. Plane-wave PAW DFT on slabs in the DFT code, with no zero-point terms. A learned potential proposed the structures, r²SCAN+rVV10 converged them, and any other method is a single point on those. This sort missed our check against the temperatures at which chlorosilanes begin to exchange Cl for F on fluoride powders, which tests only an order. Over 14 cases, the path's highest point over the free reagent in r²SCAN+rVV10 put 16 of 22 like pairs (73%) in the measured order, where the mark was 75% and chance gives 50%. No other reagent or sort of surface was tested. Si(CH₃)₄, which doesn't react, lay above SiCl₄ on 5 of the 5 fluorides that have both values, where the mark was 5 of 6. No single step's measured barrier was found. RPBE has no dispersion term, so can put a state that dispersion binds, as it does a large adsorbed molecule, far too high. The methods' agreement is therefore also counted without it. A search with twice the effort and another seed led DFT to a highest saddle or a product over 0.1 eV lower in 8 of 28 repeated cases (by up to 1.19 eV), and to another sort of outcome in 3. On bare oxides alone, it found a lower one in 4 of 7. "], "members": [{"member": "C", "note": "F* + CCl₄ → Cl* + CFCl₃. The gap all but closes on the way. Its own record lists a doubt.", "r²SCAN+rVV10": -0.3, "HSE06-D3(BJ)": -0.38, "rev-vdW-DF2": -0.25, "RPBE": 0.18}, {"member": "Ge", "note": "F* + GeCl₄ → Cl* + GeFCl₃. Its own record lists a doubt.", "r²SCAN+rVV10": -0.3, "HSE06-D3(BJ)": -0.43, "rev-vdW-DF2": -0.26, "RPBE": 0.16, "ωB97M-V": -0.33}, {"member": "Si", "note": "F* + SiCl₄ → Cl* + SiFCl₃. Its own record lists a doubt.", "r²SCAN+rVV10": -0.32, "HSE06-D3(BJ)": -0.44, "rev-vdW-DF2": -0.27, "RPBE": 0.19, "ωB97M-V": -0.35}, {"member": "Sn", "note": "F* + SnCl₄ → Cl* + SnFCl₃. Its own record lists a doubt.", "r²SCAN+rVV10": -0.36, "HSE06-D3(BJ)": -0.51, "rev-vdW-DF2": -0.31, "RPBE": 0.2, "ωB97M-V": -0.39}, {"member": "Ti", "note": "F* + TiCl₄ → Cl* + TiFCl₃. Its own record lists a doubt.", "r²SCAN+rVV10": -0.34, "HSE06-D3(BJ)": -0.5, "rev-vdW-DF2": -0.28, "RPBE": 0.19, "ωB97M-V": -0.37}], "agreement": {"margin": 0.03, "all methods but RPBE": {"on_each_member's_sign": {"agree": 5, "disagree": 0}, "on_each_pair's_order": {"agree": 3, "disagree": 0, "too_close_to_tell": 7}}, "all methods": {"on_each_member's_sign": {"agree": 0, "disagree": 5}, "on_each_pair's_order": {"agree": 0, "disagree": 1, "too_close_to_tell": 9}}, "HSE06-D3(BJ) against r²SCAN+rVV10": {"on_each_member's_sign": {"agree": 5, "disagree": 0}, "on_each_pair's_order": {"agree": 5, "disagree": 0, "too_close_to_tell": 5}, "mean_difference": -0.128, "mean_absolute_difference_as_percent_of_the_mean_size": 39.5, "mean_absolute_difference_in_changes_between_members_as_percent_of_their_mean_size": 118.7}, "rev-vdW-DF2 against r²SCAN+rVV10": {"on_each_member's_sign": {"agree": 5, "disagree": 0}, "on_each_pair's_order": {"agree": 3, "disagree": 0, "too_close_to_tell": 7}, "mean_difference": 0.05, "mean_absolute_difference_as_percent_of_the_mean_size": 15.4, "mean_absolute_difference_in_changes_between_members_as_percent_of_their_mean_size": 25.0}, "ωB97M-V against r²SCAN+rVV10": {"on_each_member's_sign": {"agree": 4, "disagree": 0}, "on_each_pair's_order": {"agree": 3, "disagree": 0, "too_close_to_tell": 3}, "mean_difference": -0.03, "mean_absolute_difference_as_percent_of_the_mean_size": 9.1, "mean_absolute_difference_in_changes_between_members_as_percent_of_their_mean_size": 0.0}, "RPBE against r²SCAN+rVV10": {"on_each_member's_sign": {"agree": 0, "disagree": 5}, "on_each_pair's_order": {"agree": 0, "disagree": 1, "too_close_to_tell": 9}, "mean_difference": 0.508, "mean_absolute_difference_as_percent_of_the_mean_size": 156.8, "mean_absolute_difference_in_changes_between_members_as_percent_of_their_mean_size": 156.3}}}, {"quantity": "the reaction energy, in eV", "methods_and_checks": ["A model of a step in thermal atomic layer etching. Materials and reagents are varied systematically, so this pair needn't be a known or workable etch. A star marks what is bound to the surface. Each gas is the one written molecule, though some would condense or form dimers, as those of Al and Ga do strongly. Plane-wave PAW DFT on slabs in the DFT code, with no zero-point terms. A learned potential proposed the structures, r²SCAN+rVV10 converged them, and any other method is a single point on those. This sort missed our check against the temperatures at which chlorosilanes begin to exchange Cl for F on fluoride powders, which tests only an order. Over 14 cases, the path's highest point over the free reagent in r²SCAN+rVV10 put 16 of 22 like pairs (73%) in the measured order, where the mark was 75% and chance gives 50%. No other reagent or sort of surface was tested. Si(CH₃)₄, which doesn't react, lay above SiCl₄ on 5 of the 5 fluorides that have both values, where the mark was 5 of 6. No single step's measured barrier was found. RPBE has no dispersion term, so can put a state that dispersion binds, as it does a large adsorbed molecule, far too high. The methods' agreement is therefore also counted without it. A search with twice the effort and another seed led DFT to a highest saddle or a product over 0.1 eV lower in 8 of 28 repeated cases (by up to 1.19 eV), and to another sort of outcome in 3. On bare oxides alone, it found a lower one in 4 of 7. "], "members": [{"member": "C", "note": "F* + CCl₄ → Cl* + CFCl₃. The gap all but closes on the way. The surface after is in the lowest form that was found with the ligand on that atom, and not the path's own. Its own record lists a doubt.", "r²SCAN+rVV10": 0.89, "rev-vdW-DF2": 0.94, "RPBE": 1.08, "HSE06-D3(BJ)": 0.77, "ωB97M-V": 0.85}, {"member": "Ge", "note": "F* + GeCl₄ → Cl* + GeFCl₃. The surface after is in the lowest form that was found with the ligand on that atom, and not the path's own. Its own record lists a doubt.", "r²SCAN+rVV10": 1.22, "rev-vdW-DF2": 1.22, "RPBE": 1.39, "HSE06-D3(BJ)": 1.13, "ωB97M-V": 1.17}, {"member": "Si", "note": "F* + SiCl₄ → Cl* + SiFCl₃. The surface after is in the lowest form that was found with the ligand on that atom, and not the path's own. Its own record lists a doubt.", "r²SCAN+rVV10": 0.61, "rev-vdW-DF2": 0.62, "RPBE": 0.83, "HSE06-D3(BJ)": 0.52, "ωB97M-V": 0.55}, {"member": "Sn", "note": "F* + SnCl₄ → Cl* + SnFCl₃. The surface after is in the lowest form that was found with the ligand on that atom, and not the path's own. Its own record lists a doubt.", "r²SCAN+rVV10": 1.47, "rev-vdW-DF2": 1.43, "RPBE": 1.6, "HSE06-D3(BJ)": 1.38, "ωB97M-V": 1.42}, {"member": "Ti", "note": "F* + TiCl₄ → Cl* + TiFCl₃. The surface after is in the lowest form that was found with the ligand on that atom, and not the path's own. Its own record lists a doubt.", "r²SCAN+rVV10": 0.93, "rev-vdW-DF2": 0.9, "RPBE": 1.05, "HSE06-D3(BJ)": 0.81, "ωB97M-V": 0.83}], "agreement": {"margin": 0.03, "all methods but RPBE": {"on_each_member's_sign": {"agree": 5, "disagree": 0}, "on_each_pair's_order": {"agree": 9, "disagree": 1}}, "all methods": {"on_each_member's_sign": {"agree": 5, "disagree": 0}, "on_each_pair's_order": {"agree": 9, "disagree": 1}}, "rev-vdW-DF2 against r²SCAN+rVV10": {"on_each_member's_sign": {"agree": 5, "disagree": 0}, "on_each_pair's_order": {"agree": 9, "disagree": 1}, "mean_difference": -0.002, "mean_absolute_difference_as_percent_of_the_mean_size": 2.5, "mean_absolute_difference_in_changes_between_members_as_percent_of_their_mean_size": 10.7}, "HSE06-D3(BJ) against r²SCAN+rVV10": {"on_each_member's_sign": {"agree": 5, "disagree": 0}, "on_each_pair's_order": {"agree": 10, "disagree": 0}, "mean_difference": -0.102, "mean_absolute_difference_as_percent_of_the_mean_size": 10.0, "mean_absolute_difference_in_changes_between_members_as_percent_of_their_mean_size": 4.4}, "ωB97M-V against r²SCAN+rVV10": {"on_each_member's_sign": {"agree": 5, "disagree": 0}, "on_each_pair's_order": {"agree": 9, "disagree": 0, "too_close_to_tell": 1}, "mean_difference": -0.06, "mean_absolute_difference_as_percent_of_the_mean_size": 5.9, "mean_absolute_difference_in_changes_between_members_as_percent_of_their_mean_size": 6.3}, "RPBE against r²SCAN+rVV10": {"on_each_member's_sign": {"agree": 5, "disagree": 0}, "on_each_pair's_order": {"agree": 9, "disagree": 0, "too_close_to_tell": 1}, "mean_difference": 0.166, "mean_absolute_difference_as_percent_of_the_mean_size": 16.2, "mean_absolute_difference_in_changes_between_members_as_percent_of_their_mean_size": 12.7}}}]}